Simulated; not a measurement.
{"step": "C2H5* → CH3* + CH2*", "face": "MnP-type RhSi(011)", "about": "Part of a network of reactions for the thermal atomic layer deposition of RhSi on itself. The slab was cut from the crystal at rev-vdW-DF2's lattice (a = 5.570, b = 3.107, c = 6.393 Å), and is 7.0 Å thick, with its lowest 50% of atoms held and Si outermost. In rev-vdW-DF2 it had the lowest surface energy of 38 endings of 9 low-index faces that aren't polar, each in its smallest cell, at chemical potentials midway between those of the film's equilibria with its two neighbouring solids. In rev-vdW-DF2's tests of this slab with Cl, CO and an adatom, a finer k-mesh than the energies' moved an energy of adsorption by up to 0.02 eV (1.2%), and more held layers by 0.05 eV (3.8%), where the percentages are of those energies' mean size. The film is taken to be this form of the crystal, though it may grow in another, or be amorphous.", "method": "Plane-wave PAW DFT in our DFT code. rev-vdW-DF2 made the structures and vibrations, from starts that learned potentials proposed, and r²SCAN+rVV10, optB88-vdW and RPBE are single points on those structures. optB88-vdW is close kin to rev-vdW-DF2, so their agreement shows little, and RPBE has no dispersion, so it binds large fragments too weakly. A star marks what is adsorbed. Each fragment is alone in its cell on a clean face, where a film that grows is crowded and rough. Energies are electronic, with no zero-point energy unless they say so. The slab is Rh48Si48, with its lowest 48 atoms held, in a cell of 1.58 nm² by 25 Å, with a dipole correction. Its k-mesh is 2×2 shifted for structures and 2×2 shifted for energies, which are extrapolated from a Gaussian smearing of 0.2 eV. Each energy had a search for lower electronic states. rev-vdW-DF2's also tested for a magnet, and the other methods have spin only where it found one. Wavenumbers are with the slab held still, so by the reduced mass the stretch of a bond to one of its atoms is too low, by up to about half where that atom is much the lighter. Reactants and products are each at their lowest found, and apart, from runs that aren't among those timed here. Atoms count as bonded within 1.22 times the sum of their covalent radii plus 0.1 Å, and hollows of different stacking aren't told apart.", "search": "The learned potential PET-MAD began 18 scans and 40 guesses with the bonds half made, and refined the lowest, which it also tried at 24 other places. Another learned potential climbed from 32 copies of the lowest tops. DFT tried 3 of the lowest paths, and a lower one may exist. Moves between sites and conformers are taken to be faster than the step. One calculator jumped between all these structures, which is the likely cause of any warning on its trajectory's energy.", "known_errors": ["Against 15 barriers of small molecules on Ru, Rh, Ir and NiAl, derived from measurements (three are those of functionals that match molecular beams, one of them RPBE), the mean absolute error was 0.41 eV (46% of the mean size) in rev-vdW-DF2, 0.50 (55%) in r²SCAN+rVV10, 0.35 (39%) in optB88-vdW and 0.16 (18%) in RPBE. On average rev-vdW-DF2 put the 7 from the gas 0.56 eV (77%) too low, the 5 splittings on the surface 0.29 eV (31%) too low and the 3 recombinations 0.28 eV (22%) too high. In rev-vdW-DF2, 29 differences between them of over 0.2 eV (0.87 on average) were 58% off, and 86% had the right sign. So rev-vdW-DF2 missed our pass mark (0.2 eV and 25%, with differences under 50% off and 85% right in sign). RPBE met it. Trends between faces are barely tested. No measured case had a halogen, a precursor or a large ligand, or was on Mo or a silicide.", "A random 162 steps were searched again on PET-MAD alone, about three times as hard and from another seed. In rev-vdW-DF2 its top was over 0.1 eV lower (about 14% of a typical barrier) in 24, and that much higher in 11. Only 10 of the lower ones were converged saddles that lead to the products, and those were at most 0.5 eV lower.", "As a test of the program alone, VASP made r²SCAN+rVV10 single points on the same structures for 1099 steps of smaller fragments without spin. Its barriers differed from our DFT code's by a mean 0.004 eV (0.6% of their mean size), and by at most 0.03."], "outcome": "The top is a saddle that was converged on DFT's forces, with a negative curvature along its mode. DFT relaxations from its two sides gave the structures before and after it. Those could stop at 0.05 eV/Å, so either may be a shelf and no true minimum.", "top_above_the_reactants_eV": {"rev-vdW-DF2": 2.22, "r²SCAN+rVV10": 2.33, "optB88-vdW": 2.29, "RPBE": 2.4, "range": "0.18 eV, 8% of their mean size (0.11 eV without RPBE)"}, "reaction_energy_eV": {"rev-vdW-DF2": 0.3, "r²SCAN+rVV10": 0.25, "optB88-vdW": 0.31, "RPBE": 0.4, "range": "0.15 eV, 48% of their mean size (0.06 eV without RPBE)", "signs": "agree"}, "rates": {"about": "By transition-state theory, at kT/h over the highest in free energy of the top and the two sides, with no tunnelling, diffusion or count of equivalent paths. Where two fragments meet, a constant is per site, and is to be multiplied by both coverages. The adsorbate's atoms vibrate harmonically on a rigid slab, with imaginary modes and those under 50 cm⁻¹ raised to that, which understates the entropy of what is loosely bound.", "°C": [200, 300, 400], "forward": {"rev-vdW-DF2_zero_point_change_to_the_top_eV": -0.1, "rev-vdW-DF2_prefactor_over_the_top_at_300_°C_per_s": "3.3e+12", "log10_rate_constant_per_s": {"rev-vdW-DF2": [-10.2, -6.2, -3.3], "r²SCAN+rVV10": [-11.3, -7.1, -4.1], "optB88-vdW": [-10.9, -6.7, -3.8], "RPBE": [-12.1, -7.7, -4.7], "range": [1.9, 1.5, 1.4], "range_without_RPBE": [1.1, 0.9, 0.8]}}, "backward": {"rev-vdW-DF2_zero_point_change_to_the_top_eV": 0.0, "rev-vdW-DF2_prefactor_over_the_top_at_300_°C_per_s": "3.9e+12", "log10_rate_constant_per_s": {"rev-vdW-DF2": [-7.9, -4.3, -1.8], "r²SCAN+rVV10": [-9.5, -5.7, -2.9], "optB88-vdW": [-8.4, -4.7, -2.1], "RPBE": [-8.7, -4.9, -2.3], "range": [1.6, 1.4, 1.1], "range_without_RPBE": [1.6, 1.4, 1.1]}}}, "in_rev-vdW-DF2": {"apart": {"C2H5*": "C to 1 Si", "CH2*": "C to 1 Rh and 1 Si", "CH3*": "C to 1 Si"}, "along_the_path": {"before": {"eV_against_the_top_on_the_structures_mesh": -2.2, "parting_C1–C4_Å": 1.53, "bonded": "C to 1 Si"}, "top": {"eV_against_the_top_on_the_structures_mesh": 0.0, "parting_C1–C4_Å": 2.11, "bonded": "C to 1 Rh and 1 Si; C to 1 Si"}, "after": {"eV_against_the_top_on_the_structures_mesh": -1.37, "parting_C1–C4_Å": 3.34, "bonded": "C to 2 Rh; C to 1 Si"}}, "at_the_top": {"bonds_to_the_slab_Å": {"C1–Rh(s)": [2.08], "C1–Si(s)": [2.12], "C4–Si(s)": [2.1]}, "own_bonds_Å": {"C1–H2": 1.1, "C1–H3": 1.09, "C4–H5": 1.09, "C4–H6": 1.09, "C4–H7": 1.1}, "bader_charge_e": -0.54, "bader_charges_e": {"C1": -0.39, "H2": 0.05, "H3": 0.06, "C4": -0.44, "H5": 0.05, "H6": 0.05, "H7": 0.07}, "work_function_eV": {"clean": 4.84, "with_it": 4.39}, "d_band_centre_of_the_bonded_atoms_when_clean_eV": -2.06, "largest_move_of_a_slab_atom_Å": 0.25, "wavenumbers_cm-1": "422i 108 125 164 180 366 482 685 735 785 926 1016 1182 1327 1376 1396 2927 2968 3020 3079 3087", "structure_Å": "C1 0.00 0.00 1.26; H2 -1.07 -0.04 1.49; H3 0.58 0.52 2.02; C4 0.46 -1.76 2.34; H5 -0.33 -1.43 3.02; H6 1.46 -1.49 2.69; H7 0.37 -2.85 2.26; Rh(s) 0.66 0.45 -0.66; Si(s) 0.46 -1.80 0.24"}}, "run_times": ["a search for a fragment's poses with the learned potential PET-MAD (103 atoms): 222 s on 16 vCPUs (AMD EPYC).", "a search for a step's saddles with the learned potential PET-MAD (103 atoms): 985 s on 16 vCPUs (AMD EPYC).", "rev-vdW-DF2 search for a saddle and its ends in our DFT code, with the learned potential PET-MAD choosing the steps (103 atoms): 1,318 s on 16 vCPUs (AMD EPYC).", "rev-vdW-DF2 relaxation of a slab in our DFT code (96 atoms): 34 s on 16 vCPUs (AMD EPYC).", "rev-vdW-DF2 single point on a slab in our DFT code, with a search for lower electronic states, 3 runs (96 to 103 atoms): 30 to 310 s each on 16 vCPUs (AMD EPYC).", "r²SCAN+rVV10 single point on a slab in our DFT code, with a search for lower electronic states, 2 runs (96 to 103 atoms): 138 to 424 s each on 16 vCPUs (AMD EPYC, Intel Xeon).", "optB88-vdW single point on a slab in our DFT code, with a search for lower electronic states, 2 runs (96 to 103 atoms): 26 to 41 s each on 16 vCPUs (AMD EPYC).", "RPBE single point on a slab in our DFT code, with a search for lower electronic states, 2 runs (96 to 103 atoms): 19 to 48 s each on 16 vCPUs (AMD EPYC, Intel Xeon).", "searches for saddles and their ends with a learned potential, and not DFT (103 atoms): 21 s on one shared H100.", "rev-vdW-DF2 force constants of an adsorbate by finite differences in our DFT code, 2 runs (103 atoms): 1,055 to 1,555 s each on 16 vCPUs (Intel Xeon)."]}